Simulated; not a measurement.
{"formula": "WS2", "space_group": "P6_3/mmc", "property": "point defect", "of": {"defect": "W vacancy"}, "method": {"name": "r²SCAN+rVV10 supercell at one k-point, searched from several starting structures in PBEsol, corrected for its size, and set against HSE06's band edges, with the energies of the states that are stable or nearly so from a larger supercell of 114 atoms", "program": "VASP 6.6.1, with our DFT code for the band edges and the permittivity, and pydefect 0.10.1 for the correction", "known_error": "This sort of defect wasn't checked systematically, but donors' levels deeper than 0.1 eV were 0.4 eV from measured ones on average, and anion vacancies' 0.6 eV; formation energies were 0.5 eV off for Schottky and Frenkel pairs, nearly all in halides, and a like calculation of neutral oxygen vacancies was 0.8 eV off; those tests had no larger supercell."}, "notes": ["Charges from +2 to −4 were calculated, in a supercell of 54 atoms whose images lie 9.5 Å apart. There, at one mean-value k-point, away from Γ, VASP relaxed 40 defect structures with PBEsol, and then, with r²SCAN+rVV10, the best at each charge that the defect held. A relaxation stops, often at its first step in the second functional, once it is predicted to gain under 4 meV more in the first or 8 meV in the second, and that gain is counted. One that runs out of steps may have up to 50 meV left. The size correction (after Kumagai and Oba) uses a static permittivity of 5.4 to 13.3 by axis.", "The remaining notes are on the crystal's structure and ground state.", "The gap in r²SCAN+rVV10 is typically 20 to 30% too narrow, by our tests."], "caution": "Some of these results are doubtful; see the notes after them.", "values": {"host_band_gap_eV": 1.58, "stable_charges": null, "transition_levels": [{"charges": "0/-1", "above_valence_band_eV": null, "below_conduction_band_eV": null}, {"charges": "-1/-2", "above_valence_band_eV": null, "below_conduction_band_eV": null}], "formation_energy_with_fermi_level_at_valence_band_top_eV": {"0": null, "-1": null, "-2": 5.42, "-3": 7.01, "-4": 9.06}, "formation_energy_with_fermi_level_in_mid_gap_eV": null, "growth_for_these_energies": {"favours_the_defect": "most", "chemical_potentials_from_elements_at_0_K_eV": {"W": -2.75}, "in_equilibrium_with": ["elemental S"]}, "opposite_growth": {"chemical_potentials_from_elements_at_0_K_eV": {"W": 0.0}, "in_equilibrium_with": ["elemental W"], "adds_to_formation_energy_eV": 2.75}, "unpaired_electrons": {"0": 0, "-1": 1, "-2": 2}}, "structure": {"cell": {"a": 3.17, "c": 12.492}, "sites": [["W", "2c", "1/3", "2/3", 0.25], ["S", "4f", "1/3", "2/3", 0.6249]], "relaxed_in": "r²SCAN+rVV10", "starting_structure": "a measured one from the Crystallography Open Database"}, "ground_state": {"method": "r²SCAN+rVV10", "program": "our DFT code", "energy_above_hull_meV_per_atom": 0, "magnetic_order": "none"}, "notes_on_the_results": {"notes": ["Aligned by the mean electrostatic potential, HSE06's valence-band top lies 0.23 eV below r²SCAN+rVV10's, and its conduction-band bottom 0.20 eV above r²SCAN+rVV10's, whose gap is 1.15 eV with the supercell's settings. These values leave out spin–orbit coupling, which narrows the ground state's gap by 0.05 eV. Unless it is said below, a deep level stays put while those edges move, so its depth changes by that edge's shift.", "With r²SCAN+rVV10, VASP also relaxed the states that are stable or nearly so in a larger supercell, of 114 atoms whose images lie 13.8 Å apart, and corrected them likewise. That changed their energies by +0.03 eV at 0, 0.00 eV at −1, −0.09 eV at −2, −0.07 eV at −3 and +0.18 eV at −4. The results include those changes, while the structures, the relaxation that follows a capture and the energy of any state that wasn't run there are the first cell's. Counting from the valence-band top, the first cell alone gave (0/−1) at 0.40 eV; (−1/−2) at 1.03 eV; (−2/−3) at 1.57 eV. Not all of that is settled.", "Not every state passed its checks in the larger supercell: at a charge of +1, a carrier that was held in the first cell didn't stay localised there. So that cell gives no settled energy at a charge of +1. Any figure for that charge is only rough, and takes its change from the nearest states that passed, as +0.03 eV at +1.", "It isn't known whether the defect can turn positive.", "At a charge of −2, with two unpaired electrons and 78% of the atoms' spin on six W, its 6 nearest S (at first 2.41 Å away) move by under 0.05 Å on average. At a charge of −1, with one unpaired electron and 75% of the atoms' spin on four W, its 6 nearest S (at first 2.41 Å away) move by under 0.05 Å on average. At a charge of 0, its 6 nearest S (at first 2.41 Å away) move by under 0.05 Å on average.", "The following capture's numbers are only for information, and aren't settled, since the energy of one of its two charges isn't. At a charge of −2 the defect can capture a hole from the valence-band top, which frees 0.95 eV. The atoms then move, by 1.7 amu^½ Å in mass-weighted distance, and give 0.06 eV to phonons, so the emission peaks at 0.89 eV. They relax too little within the cell for the phonons' energy to be told from noise, but by a classical estimate the band is 0.13 eV wide at half its height at 300 K. As it came, that energy is 28 meV, for a Huang–Rhys factor of 2.2, which is only for information. The two states' parabolas cross 3.1 eV up, which is the classical barrier to capture without light. Any error in HSE06's gap passes into these energies. With so little relaxation the barrier can't be told from noise either. In our tests in GaN, this method's emission peaks were 0.15 to 0.9 eV too low.", "At a charge of −2 or above, the vacancy's holes can bond the anions around it in many ways. So further starting structures brought those anions together, or moved one towards the empty site. The most promising new structures, if any, were also relaxed in r²SCAN+rVV10, and count where it finds them clearly lower. A still lower one isn't ruled out. Not every starting structure settled in the search for a distortion that traps a hole at a charge of −4, so a lower state at a charge of −3 may have been missed.", "This method gives each carrier all of its band edge's move from r²SCAN to HSE06, or none of it, though a carrier may really take a part. Carriers that several atoms near the defect share, or that spread widely only in the larger supercell, are given none, which may leave the calculated state too low at a charge of +2, +1, 0 and −1. Carriers in a wide orbital are given all of it, which raises the calculated state by 0.5 eV at a charge of +2, and may be too much. So the energy at a charge of +2, +1, 0 or −1 turns on that, and isn't settled. That leaves the list of stable charges and the levels (0/−1) and (−1/−2) unsettled.", "These numbers aren't settled, and are only for information. The charges that came out stable are 0, −1 and −2. With the Fermi level at the valence-band top, the formation energy came out at 5.05 eV at a charge of +2, 4.24 eV at +1, 4.11 eV at 0 and 4.47 eV at −1. Counted from the valence-band top, the runs put the level (0/−1) at 0.36 eV and the level (−1/−2) at 0.95 eV. In mid-gap the formation energy came out at 3.69 eV.", "The size correction reaches 2.9 eV in the first supercell, so the energy at a charge of −3 and −4 is less sure. Each charge's spin was chosen at a k-point that splits degenerate levels, and in PBEsol unless another came close there, so a higher one may be the true one."]}, "run_times": {"this_property": ["Our DFT code, r²SCAN single point, 2 runs (6 atoms): 5 s (98 k-points) and 5 s (432 k-points) on 4 vCPUs (AMD EPYC).", "Our DFT code, r²SCAN single point with band energies, 4 runs (6 atoms): from 4 s (98 k-points, bands at 7 k-points) to 5 s (98 k-points, bands at 21 k-points) on 4 vCPUs (AMD EPYC), summing to 18 s.", "Our DFT code, HSE06 single point with band energies (6 atoms, 243 k-points, bands at 4 k-points): 33 s on 16 vCPUs (AMD EPYC).", "Our DFT code, r²SCAN DFPT Γ-point phonons, permittivity and Born charges with their ground state (6 atoms, 243 k-points, further k-points of its own for the field's response): 18 s on 16 vCPUs (AMD EPYC).", "pydefect, finite-size charge corrections, 46 runs: 2 to 4 s each on 4 vCPUs, summing to 1.9 min.", "Its runs, timed or not, include those on the perfect crystal, and any on an element, but not those behind its hull of competing phases."]}}